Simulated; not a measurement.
{"formula": "In2O3", "space_group": "Ia-3", "property": "point defect", "of": {"defect": "interstitial As"}, "method": {"name": "HSE06 supercell at one k-point, with the atoms relaxed from where r²SCAN left them after a search in PBEsol, and corrected for its size, with r²SCAN's changes of energy in a larger supercell of 160 atoms", "program": "VASP 6.6.1, with our DFT code for the band gap and the permittivities, and pydefect 0.10.1 for the correction", "known_error": "This sort of defect wasn't checked systematically, but donors' levels deeper than 0.1 eV were 0.3 eV from measured ones on average, and anion vacancies' 0.5 eV; those tests had no larger supercell and no relaxation in the hybrid. This method failed a later check on impurities of many sorts, though it would have passed without the cases in Ge. It missed 11 of 52 measured levels, and we allowed at most a fifth. With each missed one put at a band edge, it was off by 17% of the gap on average, and a guess of mid-gap by 24%. That leaves out 54 more, which it hadn't settled or hadn't been run for. Of the 33 in hosts other than Ge it missed 2, and was off by 9%, against that guess's 24%."}, "notes": ["Only its likeliest places were calculated, so a lower one may have been missed. Only the nearest neighbours are listed, so longer bonds may be left out.", "The remaining notes are on the crystal's structure and ground state.", "The gap of an oxide of Zn, Cd, In or tetravalent Sn in r²SCAN is often half the real one."], "caution": "Some of these results are doubtful; see the notes after them.", "values": {"host_band_gap_eV": 2.6, "stable_charges": [5, 3, 2, 1, 0], "transition_levels": [{"charges": "+5/+3", "above_valence_band_eV": 0.81, "below_conduction_band_eV": 1.78}, {"charges": "+3/+2", "above_valence_band_eV": 2.37, "below_conduction_band_eV": 0.23, "kind": "shallow donor"}, {"charges": "+2/+1", "above_valence_band_eV": 2.5, "below_conduction_band_eV": 0.1, "kind": "shallow donor"}, {"charges": "+1/0", "above_valence_band_eV": 2.57, "below_conduction_band_eV": 0.03, "kind": "shallow donor"}]}, "structure": {"cell": {"a": 10.158}, "sites": [["In", "8a", 0, 0, 0], ["In", "24d", 0.2839, 0, 0.25], ["O", "48e", 0.0954, 0.1402, 0.6321]], "relaxed_in": "r²SCAN", "starting_structure": "a measured one from the Crystallography Open Database"}, "ground_state": {"method": "r²SCAN", "program": "our DFT code", "energy_above_hull_meV_per_atom": 0, "magnetic_order": "none"}, "notes_on_the_results": {"notes": ["Charges from +5 to −3 were calculated, in a supercell of 80 atoms whose images lie 10.2 Å apart. There, at one mean-value k-point, away from Γ, VASP relaxed 33 defect structures with PBEsol, and then, with r²SCAN, the best at each charge that the defect held. A relaxation stops, often at its first step in the second functional, once it is predicted to gain under 4 meV more in the first or 8 meV in the second, and that gain is counted. One that runs out of steps may have up to 50 meV left. The size correction (after Kumagai and Oba) uses a static permittivity of 10.5.", "VASP then relaxed the perfect cell and six of the defect's structures in HSE06, on the same lattice. The perfect cell's atoms hardly moved. The valence-band top is the perfect cell's highest level, moved by r²SCAN's step from its k-point to the true top, and the gap of 2.6 eV is HSE06's by our DFT code.", "With r²SCAN, VASP also relaxed the states that are stable or nearly so in a larger supercell, of 160 atoms whose images lie 14.4 Å apart, and corrected them likewise. That changed their energies by +0.37 eV at +5, −0.27 eV at +4 and +0.01 eV at +3. HSE06 wasn't run in that cell, and its energies at those charges are given the same changes. A still larger cell might move a level by up to as much again, either way.", "As the Fermi level rises through the gap, the defect's charge goes from +5 to +3, then +2, then +1, then 0. (+5/+3) lies 0.81 eV above the valence-band top and 1.78 eV below the conduction-band bottom. It takes more than one electron at once (negative U), and there the charge +4 lies 0.54 eV higher. (+3/+2) is shallow: no deeper state of its electron was found, and a hydrogen-like model with a calculated band mass of 0.21 free-electron masses binds it by roughly 0.23 eV. (+2/+1) is shallow: no deeper state of its electron was found, and a hydrogen-like model with a calculated band mass of 0.21 free-electron masses binds it by roughly 0.1 eV. (+1/0) is shallow: no deeper state of its electron was found, and a hydrogen-like model with a calculated band mass of 0.21 free-electron masses binds it by roughly 0.026 eV. No negative state was found to be stable in the gap.", "Counting from the valence-band top, the study from r²SCAN's energies, in the same gap, has (+5/+3) at 0.55 eV; (+3/+2) shallow, about 0.23 eV from the conduction-band bottom by a hydrogen-like model; (+2/+1) shallow, about 0.1 eV from the conduction-band bottom by a hydrogen-like model; (+1/0) shallow, about 0.026 eV from the conduction-band bottom by a hydrogen-like model.", "At a charge of +3, it has 3 O at 1.81 Å, and one In atom has moved 0.9 Å away from it. At a charge of +5, it has 6 O at 1.84 Å.", "At a charge of +1 it can rearrange, but the best such structure that was found misses being stable by 0.64 eV where it comes nearest: it has 2 O at 1.82 Å, and one In atom has moved 1.2 Å away from it.", "The defect's own relaxation in HSE06 gained 0.03 eV at +5, 0.05 eV at +4, 0.03 eV at +3, 0.02 eV at +2 and 0.04 eV at +1.", "At a charge of +5 the correction for the cell's size is 4.7 eV. It takes the charge as a point, and hasn't been tested here at so high a charge, so what rests on that state is less sure than usual.", "These further numbers aren't settled. Another state at a charge of +2 isn't counted, since some of the charge is in a band. If it is counted, then by HSE06's own states, at +5, +4, +3, +2 and +1, (+3/+2) lies 0.09 eV inside the conduction band. The energy of so spread an electron depends on the cell. At its one k-point, the perfect crystal's lowest empty level lies 0.94 eV above the conduction-band bottom, and the electron gains up to 0.12 eV by exchange with itself.", "A shallow level's depth isn't the hybrid's own, since the model takes its mass and permittivity from the study in r²SCAN. HSE06 often makes so wide a gap too narrow, by a few tenths of an eV or, in the widest, by over 2 eV, so levels may lie further from one edge or both than is given, and one just inside the true gap may be missed.", "The functionals r²SCAN, HSE06 and DD-RSH-CAM agree that this defect can turn positive (a donor level), and that it is stable at a charge of +5, +3, +2, +1 and 0. A level counts here however deep it is, and needn't dope the crystal. Of the levels that can be compared, (+5/+3) differs most: r²SCAN, HSE06 and DD-RSH-CAM put it 21%, 31% and 49% of the way up their gaps, and differ by 28% of the gap. These results aren't independent: each hybrid starts from r²SCAN's structures and spins and tries no other charge, and r²SCAN takes HSE06's band edges.", "Across a series of dopants between the atoms in this crystal, r²SCAN and HSE06 agree on the trend of the levels that both give as values. Among 5 dopants, 11 pairs of those levels have the same charges and lie at least 5% of the gap apart in some functional, and both put 11 of these pairs in the same order. That leaves out any level that one of them doesn't settle, on which they may agree less. On whether a dopant can turn positive, negative, both or neither anywhere in the gap, they agree for 7 of the 7 whose stable charges both give. DD-RSH-CAM has too few of those levels to be compared."]}, "run_times": {"this_property": ["Our DFT code, r²SCAN single point (40 atoms, 3×3×3 k-mesh): 7 s on 4 vCPUs (AMD EPYC).", "Our DFT code, HSE06 single point with band energies (40 atoms, 3×3×3 k-mesh, bands at 4 k-points): 1.7 min on 32 vCPUs (AMD EPYC).", "Our DFT code, r²SCAN single point with band energies (40 atoms, 32 k-points, bands at 4 k-points): 18 s on 4 vCPUs (AMD EPYC).", "Our DFT code, r²SCAN DFPT Γ-point phonons, permittivity and Born charges with their ground state (40 atoms, 3×3×3 k-mesh, further k-points of its own for the field's response): 2.6 min on 16 vCPUs (AMD EPYC).", "pydefect, finite-size charge corrections, 48 runs: 1 to 4 s each on 4 vCPUs, summing to 1.8 min.", "Its runs, timed or not, include those on the perfect crystal, and the semilocal search for the defect's structures."]}}